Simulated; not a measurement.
{"title": "HF replacing NH₂ on (*N)₂(*NH)Si(NH₂), with a second HF as the proton's relay, on amorphous Si₃N₄ with 4.3 NH₂ and 4.3 NH per nm², at site 2", "sort": "exchange of an end group", "process": "chemical etching, by neutral molecules or atoms in a vacuum, with no ions, light or solvent", "equation": "(*N)₂(*NH)Si(NH₂) + HF(g) + HF(g) → (*N)₂(*NH)SiF + HF(g) + NH₃(g)", "notation": "A star marks an atom that is bound to the rest of the solid, a dot a dangling bond, and (g) one molecule or atom in the gas.", "surface": "amorphous Si₃N₄ with 4.3 NH₂ and 4.3 NH per nm². The values are those of this slab's site 2 alone, and a glass's other sites can differ widely, even with the same formula.", "molecules": ["HF, hydrogen fluoride"], "series": [{"series": "A molecule breaks one of a surface atom's bonds (the etchant: HF; the surface: amorphous Si₃N₄ with 4.3 NH₂ and 4.3 NH per nm²; the site: 2; the bond: to NH₂; the atom's end groups: (NH₂); the atom's bonds to the solid: 3)", "what_changes": "the proton's relay", "here": "HF"}, {"series": "A molecule breaks one of a surface atom's bonds (the etchant: HF; the proton's relay: HF; the atom's end groups: (NH₂); the atom's bonds to the solid: 3; the kind of bond: an end group's)", "what_changes": "the surface and its site", "here": "amorphous Si₃N₄ with 4.3 NH₂ and 4.3 NH per nm²; site 2; (*N)₂(*NH)Si(NH₂); bond to NH₂"}], "method": {"slab": "The slab was cut from a glass that learned NEP potentials quenched from the melt, and that r²SCAN+rVV10 relaxed to zero stress. Its lower part is held, and the cut bonds there are capped with H. The learned PET-MAD-S 1.6 annealed both the glass and the slab's top, and r²SCAN+rVV10 then chose among several forms. For this record DFT relaxed all but the 39 held atoms of the slab's 105 (Si₃₁N₄₆H₂₈), in a periodic cell of 10.73 by 10.87 Å at 87° (1.16 nm²) that is 25 Å high. The cell's sides and the held atoms' places were set beforehand, with our DFT code, another plane-wave PAW code.", "dft": "Plane-wave PAW DFT in VASP 6.6.1, with a cutoff of 500 eV, the Γ point alone, Gaussian smearing of 0.01 eV and a dipole correction. Each gas is one molecule in a box, at the same cutoff. The PAW datasets are VASP's F_GW_new, H_GW, N_GW_new and Si, whose projectors are applied in real space on slabs. Structures were converged on r²SCAN+rVV10's own forces, to 0.03 eV/Å unless a doubt says otherwise, by our optimiser, in which a learned potential only chooses the next point. Each energy is then a single point from a fresh start, with its total moment held at a whole number. Where a closed shell on a slab had orbitals that polarise easily, or a narrow gap, a start with opposed moments was tried too, and a triplet if that won, if the gap was narrow or, in r²SCAN+rVV10, if one atom had filled and empty levels close together. A molecule with a small gap was tried at other total moments. Other methods began from r²SCAN+rVV10's moments, and on a slab kept an open shell's total. The lowest state is given, and that search can miss a lower one. The values in HSE06-D3(BJ), rev-vdW-DF2 and RPBE are such single points on r²SCAN+rVV10's structures, and not those methods' own minima or saddles. RPBE has no dispersion term, so can put a state that dispersion binds, as it does a large adsorbed molecule, far too high. Short launches in RPBE start each run, seed its spins, and print the charges of r²SCAN+rVV10's orbitals, which they then hold still. Their energies and forces, of which VASP can warn, aren't used. HSE06's exact exchange is on VASP's coarser grid (PRECFOCK = Fast), which by an estimate puts about 1% of such cases off by 0.02 to 0.05 eV, or over 10% of a small value.", "search": "Paths were searched with the potential PET-MAD (PET-MAD-S 1.6, learned from r²SCAN without spin), with D3(BJ) added. From 1 choice of reacting atoms it relaxed 289 poses with the bonds half made, tried to climb from 7 of them to saddles, and drove the bonds from 78 other starts, and found 3 paths, repeats included. One of the lowest paths was then tried in DFT. A path, or another reaction altogether, may exist. Beside those counts, a second search from 25 new starts, with another learned potential, offered DFT no further path. The lowest product was also sought by a second search, from new starts.", "zero_point_terms": "They are harmonic, from the vibrations of 12 atoms at and around the reacting bonds, with all the others held. DFT's are from central differences of 0.03 Å, which soften the turning of an X–H, so that a free H₂'s or HF's reads up to about 200i cm⁻¹. "}, "known_errors": ["Where 17 saddles from the same search were set against experiments, mostly for small molecules on silicon and metals, r²SCAN+rVV10's energy from the gas was off by 0.38 eV on average (70% of their mean size), and too low in 16. Against seven measured activation energies of eliminations from silanes, halodisilanes and germanes in the gas, r²SCAN+rVV10 with zero-point terms was off by 0.18 eV on average (8%), and missed our mark on the changes between like reactions (0.28 eV off, or about 100% of their mean size). On those molecules ωB97M-V (7%) and CCSD(T) (5%) met our marks. The highest step of one atom's removal didn't predict the measured activation energies of eight whole etches of Si and SiO₂, and missed our mark. Three of those, all by halogens or their atoms, had a stage for which no path to a stable product was found, and the other five were off by 0.8 eV on average (about 80%). These checks, and any counts of repeated searches, are from calculations in our DFT code, another code. The quickest 26 of 28 steps that were searched afresh in both codes had the same sort of outcome, though in one a search found only a part of the path. Their r²SCAN+rVV10 barriers and other energies differed by a mean 0.018 eV (under 2%), and by at most 0.05 eV but for two reaction energies (0.13 and 0.28 eV), whose searches probably found different products. The other 2 weren't compared.", "In a random 44 steps with a whole barrier, a harder search from another seed moved that by a mean 0.04 eV (3%), and lowered no highest saddle by over 0.05 eV, but in two it found only a barrier 0.3 or 0.5 eV (5 or 48%) higher. Of eight with a partial or stray path, it lowered one by 1.05 eV (75% of those barriers' mean). Of 11 with no barrier, it gave a saddle in one. ", "Energies are electronic ones, extrapolated to no smearing, with no zero-point, thermal or entropy terms and no spin–orbit coupling. They hold for this slab and coverage, and the slab's size wasn't varied for this case."], "doubts": ["This is one patch of 1.2 nm² of one glass, whose sites differ from each other and from other patches'. Its top has tetrahedra that share an edge, which may be unusually reactive.", "Some of these results are doubtful; see the notes after them."], "reacting_bonds": {"mechanism_searched": "The reacting Si atom gains F, and the N atom from which it parts gains H. The proton goes by way of a second HF, which takes it and gives up one of its own.", "where_the_product's_search_began": "by a relay", "bonds_to_form": ["Si62–F106", "F108–H107", "N94–H109"], "bonds_to_break": ["F106–H107", "F108–H109", "Si62–N94"]}, "outcome": "No path for this step was found, so the barrier is unknown. The search ended thus: “It reacted in another way first.” The product is the lowest that a separate search with the potential found, relaxed by DFT.", "values": [{"quantity": "barrier", "definition": "No path was found.", "eV": null}, {"quantity": "reaction energy", "definition": "The energy of the products apart less that of the reactants apart. It's negative where the step releases energy.", "eV": {"r²SCAN+rVV10": -1.01, "HSE06-D3(BJ)": -0.89, "rev-vdW-DF2": -0.92, "RPBE": -1.11}, "agreement": "The slab's 3 methods with dispersion agree on the sign, and span 0.12 eV, or 12% of r²SCAN+rVV10's value. RPBE, without dispersion, has the same sign as r²SCAN+rVV10.", "zero_point_term_to_add_eV": {"r²SCAN+rVV10": 0.03}}], "states": {"about": "All of these are r²SCAN+rVV10's, unless a key names another method. An atom's number is its place in the cell, and a bonded neighbour is any atom within about 1.3 times the sum of the covalent radii, which at a saddle can be a mere contact. Stiff vibrations are the harmonic ones above 1300 cm⁻¹, of the atoms around the reacting bonds alone. A slab's gap and edges are those of the whole thin slab at its k-points, surface states and underside included, so they aren't the material's own. Where a molecule has no bound empty level, its LUMO is a state of its box. The dipole is the whole cell's, and is positive where its positive end is on top. Bader's charges are from VASP's smooth valence density, in basins that critic2 found, and in tests lay up to 0.23 e from those of our DFT code (about 6% of Si's, and 10% of H's). ", "in_order": [{"state": "the surface before the step", "is": "a minimum", "lengths_Å": {"Si62–N94": 1.71}, "stiff_vibrations_per_cm": [1531, 3521, 3554, 3645], "bonded_neighbours_Å": {"Si62": "N68 1.71, N94 1.71, N56 1.81, N48 1.85", "N94": "H95 1.01, H96 1.01, Si62 1.71"}, "bader_charges_e": {"Si62": 3.07, "N94": -1.69}, "gap_eV": {"r²SCAN+rVV10": 3.74, "HSE06-D3(BJ)": 4.34}, "band_edges_from_the_vacuum_eV": {"r²SCAN+rVV10": {"highest_filled": -4.52, "lowest_empty": -0.78}, "HSE06-D3(BJ)": {"highest_filled": -5.17, "lowest_empty": -0.83}}, "dipole_e_Å": 0.48}, {"state": "the first arriving gas", "is": "a molecule of HF", "lengths_Å": {"F106–H107": 0.92}, "stiff_vibrations_per_cm": [4055], "bonded_neighbours_Å": {"F106": "H107 0.92", "H107": "F106 0.92"}, "bader_charges_e": {"F106": -0.77, "H107": 0.77}, "homo_lumo_gap_eV": {"r²SCAN+rVV10": 9.72, "HSE06-D3(BJ)": 10.73}}, {"state": "the second arriving gas", "is": "a molecule of HF", "lengths_Å": {"F108–H109": 0.92}, "stiff_vibrations_per_cm": [4055], "bonded_neighbours_Å": {"F108": "H109 0.92", "H109": "F108 0.92"}, "bader_charges_e": {"F108": -0.77, "H109": 0.77}, "homo_lumo_gap_eV": {"r²SCAN+rVV10": 9.72, "HSE06-D3(BJ)": 10.73}}, {"state": "the surface after the step", "is": "a minimum", "lengths_Å": {"Si62–F106": 1.61}, "stiff_vibrations_per_cm": [3568], "bonded_neighbours_Å": {"Si62": "F106 1.61, N68 1.70, N56 1.78, N48 1.82", "F106": "Si62 1.61"}, "bader_charges_e": {"Si62": 3.11, "F106": -0.86}, "gap_eV": {"r²SCAN+rVV10": 3.86, "HSE06-D3(BJ)": 4.54}, "band_edges_from_the_vacuum_eV": {"r²SCAN+rVV10": {"highest_filled": -4.74, "lowest_empty": -0.88}, "HSE06-D3(BJ)": {"highest_filled": -5.39, "lowest_empty": -0.85}}, "dipole_e_Å": 0.33}, {"state": "the first leaving gas", "is": "a molecule of HF", "lengths_Å": {"F108–H107": 0.92}, "stiff_vibrations_per_cm": [4047], "bonded_neighbours_Å": {"H107": "F108 0.92", "F108": "H107 0.92"}, "bader_charges_e": {"H107": 0.76, "F108": -0.76}, "homo_lumo_gap_eV": {"r²SCAN+rVV10": 9.72, "HSE06-D3(BJ)": 10.73}}, {"state": "the second leaving gas", "is": "a molecule of NH₃", "lengths_Å": {"N94–H109": 1.01}, "stiff_vibrations_per_cm": [1661, 1663, 3446, 3568, 3569], "bonded_neighbours_Å": {"N94": "H96 1.01, H109 1.01, H95 1.01", "H109": "N94 1.01"}, "bader_charges_e": {"N94": -1.22, "H109": 0.4}, "homo_lumo_gap_eV": {"r²SCAN+rVV10": 6.21, "HSE06-D3(BJ)": 6.76}}]}, "structures": {"about": "Positions in Å of the reacting groups and the atoms that hold them, with the vacuum along +z. The minima and saddles are r²SCAN+rVV10's. The slab is periodic in its plane, so two bonded atoms may be printed a cell apart.", "the surface before the step": "N48 7.79 2.46 11.46; N56 4.74 1.27 12.24; Si62 6.45 1.78 12.54; N68 7.38 0.39 12.90; N94 6.19 2.86 13.84; H95 5.36 2.81 14.40; H96 6.91 3.48 14.18", "the surface after the step": "N48 7.76 2.44 11.43; N56 4.73 1.26 12.20; Si62 6.43 1.72 12.45; N68 7.36 0.38 12.89; F106 6.26 2.72 13.71"}, "notes_on_the_results": {"doubts": ["One of the potential's lowest adsorbed complexes reacted as DFT relaxed it, by this step or another, so there may be a way with no barrier."]}, "run_times": ["search for the step's paths with the learned potential PET-MAD and D3(BJ), 2 runs (109 atoms): 9,249 to 19,741 s each on 16 vCPUs (AMD EPYC, Intel Xeon).", "starts for a second search with the learned potential PET-MAD and D3(BJ), 2 runs (109 atoms): 396 to 408 s each on 8 vCPUs (AMD EPYC).", "searches for saddles and their ends with a learned potential, and not DFT, 2 runs (109 atoms): 58 to 199 s each on one shared H100.", "r²SCAN+rVV10 relaxation in VASP, with the learned potential PET-MAD choosing the steps, 8 runs (103 to 109 atoms): 186 to 3,338 s each on 32 vCPUs (AMD EPYC, Intel Xeon).", "r²SCAN+rVV10 single point in VASP, after a rough start in RPBE, 8 runs (103 to 109 atoms): 155 to 232 s each on 32 vCPUs (AMD EPYC, Intel Xeon).", "r²SCAN+rVV10 relaxation of a molecule in VASP, with the learned potential PET-MAD choosing the steps, 4 runs (2 to 4 atoms): 79 to 141 s each on 8 vCPUs (AMD EPYC).", "r²SCAN+rVV10 single point of a molecule in VASP, after a rough start in RPBE, 4 runs (2 to 4 atoms): 68 to 109 s each on 8 vCPUs (AMD EPYC, Intel Xeon).", "r²SCAN+rVV10 search for saddles and their ends in VASP, with the learned potential PET-MAD choosing the steps, 2 runs (109 atoms): 2,094 to 20,650 s each on 32 vCPUs (Intel Xeon).", "search for the lowest product with the learned potential PET-MAD and D3(BJ), 2 runs (107 to 109 atoms): 252 to 353 s each on 16 vCPUs (AMD EPYC, Intel Xeon).", "first guesses at the step's saddles with the learned potential PET-MAD and D3(BJ) (107 atoms): 371 s on 16 vCPUs (AMD EPYC).", "relaxations with a learned potential, and not DFT (103 atoms): 22 s on one shared H100.", "checks of the proposed structures with the learned potential PET-MAD and D3(BJ) (107 atoms): 44 s on 8 vCPUs (Intel Xeon).", "rev-vdW-DF2 single point of a molecule in VASP, after a rough start in RPBE, 3 runs (2 to 4 atoms): 22 to 34 s each on 8 vCPUs (AMD EPYC).", "RPBE single point of a molecule in VASP, after a rough start in RPBE, 3 runs (2 to 4 atoms): 15 to 20 s each on 8 vCPUs (AMD EPYC).", "HSE06-D3(BJ) single point of a molecule in VASP, after a rough start in RPBE, 3 runs (2 to 4 atoms): 19 to 30 s each on 8 vCPUs (AMD EPYC).", "rev-vdW-DF2 single point in VASP, after a rough start in RPBE, 3 runs (103 to 109 atoms): 113 to 186 s each on 16 vCPUs (AMD EPYC, Intel Xeon).", "RPBE single point in VASP, after a rough start in RPBE, 3 runs (103 to 109 atoms): 88 to 123 s each on 16 vCPUs (AMD EPYC, Intel Xeon).", "HSE06-D3(BJ) single point in VASP, after a rough start in RPBE, 3 runs (103 to 109 atoms): 169 to 225 s each on 32 vCPUs (AMD EPYC, Intel Xeon).", "r²SCAN+rVV10 force constants by finite differences in VASP, 3 runs (103 to 109 atoms): 1,979 to 3,570 s each on 32 vCPUs (AMD EPYC, Intel Xeon).", "r²SCAN+rVV10 force constants by finite differences in VASP, 3 runs (2 to 4 atoms): 169 to 313 s each on 8 vCPUs (AMD EPYC)."]}